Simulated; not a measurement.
{"title": "CF₃I breaking its C–I bond, on bare AlN(10-10)", "sort": "an etchant's dissociation", "process": "chemical etching, by neutral molecules or atoms in a vacuum, with no ions, light or solvent", "equation": "the surface + CF₃I(g) → CF₂ (on 1 Al) + F (on 1 Al) + I (on 1 Al), where the CF₂ is held only through its F, with no bond from its C to the surface", "notation": "A star marks an atom that is bound to the rest of the solid, a dot a dangling bond, and (g) one molecule or atom in the gas.", "surface": "bare AlN(10-10).", "molecules": ["CF₃I, trifluoroiodomethane"], "series": [{"series": "A molecule breaks one of its bonds on a bare surface (the surface: bare AlN(10-10))", "what_changes": "the etchant", "here": "CF₃I"}, {"series": "A molecule breaks one of its bonds on a bare surface (the etchant: CF₃I)", "what_changes": "the surface and its site", "here": "bare AlN(10-10)"}], "method": {"slab": "The slab was cut from the bulk crystal, with 4 bilayers and a bare, relaxed back. The lowest 2 are held. For this record DFT relaxed all but the 48 held atoms of the slab's 96 (Al₄₈N₄₈), in a periodic cell of 10.56 by 9.95 Å at 118° (0.93 nm²) that is 27.5 Å high. The cell's sides and the held atoms' places were set beforehand, with our DFT code, another plane-wave PAW code.", "dft": "Plane-wave PAW DFT in VASP 6.6.1, with a cutoff of 500 eV, the Γ point alone, Gaussian smearing of 0.01 eV and a dipole correction. Each gas is one molecule in a box, at the same cutoff. The PAW datasets are VASP's Al, C_GW_new, F_GW_new, I and N_GW_new, whose projectors are applied in real space on slabs. Structures were converged on r²SCAN+rVV10's own forces, to 0.03 eV/Å unless a doubt says otherwise, by our optimiser, in which a learned potential only chooses the next point. Each energy is then a single point from a fresh start, with its total moment held at a whole number. Where a closed shell on a slab had orbitals that polarise easily, or a narrow gap, a start with opposed moments was tried too, and a triplet if that won, if the gap was narrow or, in r²SCAN+rVV10, if one atom had filled and empty levels close together. A molecule with a small gap was tried at other total moments. Other methods began from r²SCAN+rVV10's moments, and on a slab kept an open shell's total. The lowest state is given, and that search can miss a lower one. The values in HSE06-D3(BJ), rev-vdW-DF2 and RPBE are such single points on r²SCAN+rVV10's structures, and not those methods' own minima or saddles. RPBE has no dispersion term, so can put a state that dispersion binds, as it does a large adsorbed molecule, far too high. Short launches in RPBE start each run, seed its spins, and print the charges of r²SCAN+rVV10's orbitals, which they then hold still. Their energies and forces, of which VASP can warn, aren't used. HSE06's exact exchange is on VASP's coarser grid (PRECFOCK = Fast), which by an estimate puts about 1% of such cases off by 0.02 to 0.05 eV, or over 10% of a small value.", "search": "Paths were searched with the potential PET-MAD (PET-MAD-S 1.6, learned from r²SCAN without spin), with D3(BJ) added. From 3 choices of reacting atoms it relaxed 94 poses with the bonds half made, tried to climb from 1 of them to saddles, and drove the bonds from 10 other starts, and found 10 paths, repeats included. 4 of the lowest paths were then tried in DFT. The record gives one that runs downhill from the gas if there is one, and otherwise the lowest, preferring those without side reactions. Each saddle has a negative curvature in DFT, and was followed down on both sides. A lower path, or another reaction altogether, may exist. Any barrier between the gas and the path's start wasn't searched for in DFT. Beside those counts, a second search from 20 new starts, with another learned potential, offered DFT two further paths. The lowest product was sought from poses of the whole gas, and then by 365 relaxations in another learned potential, with the fragments set down at random sites or as in like cases' products. DFT relaxed 1 of the forms that those searches gave. The times that are listed leave out those searches' runs on the potentials.", "zero_point_terms": "They are harmonic, from the vibrations of 13 atoms at and around the reacting bonds, with all the others held. DFT's are from central differences of 0.03 Å, which soften the turning of an X–H, so that a free H₂'s or HF's reads up to about 200i cm⁻¹. "}, "known_errors": ["This sort of step hasn't been checked against measurements. Where 17 saddles from the same search were set against experiments, mostly for small molecules on silicon and metals, r²SCAN+rVV10's energy from the gas was off by 0.38 eV on average (70% of their mean size), and too low in 16. These checks, and any counts of repeated searches, are from calculations in our DFT code, another code. The quickest 26 of 28 steps that were searched afresh in both codes had the same sort of outcome, though in one a search found only a part of the path. Their r²SCAN+rVV10 barriers and other energies differed by a mean 0.018 eV (under 2%), and by at most 0.05 eV but for two reaction energies (0.13 and 0.28 eV), whose searches probably found different products. The other 2 weren't compared.", "In a random 44 steps with a whole barrier, a harder search from another seed moved that by a mean 0.04 eV (3%), and lowered no highest saddle by over 0.05 eV, but in two it found only a barrier 0.3 or 0.5 eV (5 or 48%) higher. Of eight with a partial or stray path, it lowered one by 1.05 eV (75% of those barriers' mean). Of 11 with no barrier, it gave a saddle in one. ", "Energies are electronic ones, extrapolated to no smearing, with no zero-point, thermal or entropy terms and no spin–orbit coupling. They hold for this slab and coverage, and the slab's size wasn't varied for this case.", "The usual search tries only some starts, at nearby pairs of sites, so for a dissociation it can miss a much easier route, such as an attack from another side or by a farther atom."], "doubts": ["Some of these results are doubtful; see the notes after them."], "reacting_bonds": {"mechanism_searched": "One C–I bond parts. The halves were drawn towards open atoms of the surface, but are free to end anywhere, or to part further.", "site_and_mechanism": "with I drawn to Al and C to N", "bonds_to_break": ["I101–C97"], "pairs_that_the_search_drew_together": ["Al85–I101", "N92–C97"]}, "outcome": "One saddle was found on the path. The lowest product found with the same fragments as the path's end is CF₂ (on 1 N) + F (on 1 Al) + I (on 2 Al). A separate search gave no usable product with just one of the gas's bonds parted.", "values": [{"quantity": "barrier", "definition": "The energy of the saddle less that of the adsorbed complex. The path itself starts 0.26 eV above the latter, and no barrier between those two was calculated.", "eV": {"r²SCAN+rVV10": 0.94, "HSE06-D3(BJ)": 1.22, "rev-vdW-DF2": 0.94, "RPBE": 1.2}, "agreement": "The slab's 3 methods with dispersion span 0.28 eV, or 30% of r²SCAN+rVV10's value.", "zero_point_term_to_add_eV": {"r²SCAN+rVV10": -0.04}}, {"quantity": "saddle's energy from the gas", "definition": "The energy of the saddle less that of the reactants apart. It's negative where the saddle lies below the gas's level.", "eV": {"r²SCAN+rVV10": -0.17, "HSE06-D3(BJ)": -0.03, "rev-vdW-DF2": -0.17, "RPBE": 0.71}, "agreement": "The slab's 3 methods with dispersion agree on the sign, and span 0.14 eV, or 82% of r²SCAN+rVV10's value. RPBE, without dispersion, has the opposite sign to r²SCAN+rVV10.", "zero_point_term_to_add_eV": {"r²SCAN+rVV10": -0.03}}, {"quantity": "reverse barrier", "definition": "The energy of the saddle less that of the path's end.", "eV": {"r²SCAN+rVV10": 1.04, "HSE06-D3(BJ)": 0.85, "rev-vdW-DF2": 0.55, "RPBE": 0.73}, "agreement": "The slab's 3 methods with dispersion span 0.49 eV, or 47% of r²SCAN+rVV10's value.", "zero_point_term_to_add_eV": {"r²SCAN+rVV10": 0.08}}, {"quantity": "adsorption energy", "definition": "The energy of the adsorbed complex less that of the reactants apart. It's negative where the gas binds, before it reacts. Only places near the reacting sites were searched.", "eV": {"r²SCAN+rVV10": -1.11, "HSE06-D3(BJ)": -1.25, "rev-vdW-DF2": -1.11, "RPBE": -0.49}, "agreement": "The slab's 3 methods with dispersion agree on the sign, and span 0.14 eV, or 13% of r²SCAN+rVV10's value. RPBE, without dispersion, has the same sign as r²SCAN+rVV10.", "zero_point_term_to_add_eV": {"r²SCAN+rVV10": 0.01}}, {"quantity": "reaction energy", "definition": "The energy of the path's end less that of the reactants apart. It's negative where the step releases energy. The product is the minimum in which this path ends, and may not be the lowest.", "eV": {"r²SCAN+rVV10": -1.22, "HSE06-D3(BJ)": -0.87, "rev-vdW-DF2": -0.72, "RPBE": -0.02}, "agreement": "The slab's 3 methods with dispersion agree on the sign, and span 0.50 eV, or 41% of r²SCAN+rVV10's value.", "zero_point_term_to_add_eV": {"r²SCAN+rVV10": -0.11}}, {"quantity": "reaction energy to the lowest product found", "definition": "The energy of splitting into the same fragments, to the lowest product of a separate search over sites and conformers, which a learned potential proposed and DFT relaxed. No path to that product was calculated. This case's series take this value. In it C97 is bonded to N92, F99 and F98; F100 is bonded to Al85; I101 is bonded to Al88 and Al90. The lowest product also has Al86–N91 formed, and Al86–N92 parted, which its energy includes.", "eV": {"r²SCAN+rVV10": -4.77, "HSE06-D3(BJ)": -4.82, "rev-vdW-DF2": -4.43, "RPBE": -3.58}, "agreement": "The slab's 3 methods with dispersion agree on the sign, and span 0.39 eV, or 8% of r²SCAN+rVV10's value. RPBE, without dispersion, has the same sign as r²SCAN+rVV10."}], "rate_constants": {"about": "log₁₀ of rates in s⁻¹ over one saddle at one site, by harmonic transition-state theory. Each takes its method's energies, and r²SCAN+rVV10's quantum vibrations of the atoms that the zero-point terms cover, with those under 50 cm⁻¹ raised to that. The spread is that of the methods with dispersion. It isn't the whole error, since tunnelling, other paths, anharmonic motion and the other atoms' entropy are left out. None is given where a barrier is too low for the theory, or from a molecule that the method binds by under 3kT. They haven't been checked against measurements, and aren't rates of growth or etching.", "tables": [{"of": "From the gas over the saddle. It's for a free site and an ideal gas at 1 Torr, and holds while adsorbed molecules mostly desorb again. None is given where they would mostly fill the site.", "rates": [{"celsius": 250, "log10_per_second": {"r²SCAN+rVV10": 2.5, "HSE06-D3(BJ)": null, "rev-vdW-DF2": 2.5, "RPBE": -6.0}}, {"celsius": 600, "log10_per_second": {"r²SCAN+rVV10": 2.2, "HSE06-D3(BJ)": 1.4, "rev-vdW-DF2": 2.2, "RPBE": -2.9}, "spread_in_decades": 0.8}]}, {"of": "From the adsorbed complex over the saddle. The molecule can desorb instead, so this doesn't rank gases by how readily they react.", "rates": [{"celsius": 25, "log10_per_second": {"r²SCAN+rVV10": -2.9, "HSE06-D3(BJ)": -7.6, "rev-vdW-DF2": -2.9, "RPBE": -7.3}, "spread_in_decades": 4.7}, {"celsius": 250, "log10_per_second": {"r²SCAN+rVV10": 3.8, "HSE06-D3(BJ)": 1.1, "rev-vdW-DF2": 3.8, "RPBE": 1.3}, "spread_in_decades": 2.7}, {"celsius": 600, "log10_per_second": {"r²SCAN+rVV10": 7.3, "HSE06-D3(BJ)": 5.7, "rev-vdW-DF2": 7.3, "RPBE": 5.8}, "spread_in_decades": 1.6}]}, {"of": "Backwards from the path's end over the saddle.", "rates": [{"celsius": 25, "log10_per_second": {"r²SCAN+rVV10": -6.8, "HSE06-D3(BJ)": -3.5, "rev-vdW-DF2": 1.6, "RPBE": -1.6}, "spread_in_decades": 8.4}, {"celsius": 250, "log10_per_second": {"r²SCAN+rVV10": 1.1, "HSE06-D3(BJ)": 3.0, "rev-vdW-DF2": 5.9, "RPBE": 4.1}, "spread_in_decades": 4.8}, {"celsius": 600, "log10_per_second": {"r²SCAN+rVV10": 5.3, "HSE06-D3(BJ)": 6.4, "rev-vdW-DF2": 8.1, "RPBE": 7.1}, "spread_in_decades": 2.8}]}]}, "states": {"about": "All of these are r²SCAN+rVV10's, unless a key names another method. An atom's number is its place in the cell, and a bonded neighbour is any atom within about 1.3 times the sum of the covalent radii, which at a saddle can be a mere contact. Energies count from the surface before the step, with any arriving gas far away. An imaginary wavenumber is from DFT's curvature along a direction that the optimiser's model gave, so its size is roughly a lower limit. Stiff vibrations are the harmonic ones above 1300 cm⁻¹, of the atoms around the reacting bonds alone. An atom's moment is that within its Voronoi cell. A slab's gap and edges are those of the whole thin slab at its k-points, surface states and underside included, so they aren't the material's own. Where a molecule has no bound empty level, its LUMO is a state of its box. The dipole is the whole cell's, and is positive where its positive end is on top. Bader's charges are from VASP's smooth valence density, in basins that critic2 found, and in tests lay up to 0.23 e from those of our DFT code (about 6% of Si's, and 10% of H's). ", "in_order": [{"state": "the surface before the step", "is": "a minimum", "bonded_neighbours_Å": {"Al85": "N91 1.76, N79 1.83, N81 1.83", "N92": "Al86 1.76, Al75 1.82, Al73 1.82"}, "bader_charges_e": {"Al85": 2.33, "N92": -2.32}, "gap_eV": {"r²SCAN+rVV10": 3.12, "HSE06-D3(BJ)": 3.89}, "band_edges_from_the_vacuum_eV": {"r²SCAN+rVV10": {"highest_filled": -5.84, "lowest_empty": -2.73}, "HSE06-D3(BJ)": {"highest_filled": -6.34, "lowest_empty": -2.45}}, "dipole_e_Å": -0.01}, {"state": "the arriving gas", "is": "a molecule of CIF₃", "lengths_Å": {"I101–C97": 2.16}, "bonded_neighbours_Å": {"C97": "F99 1.33, F100 1.33, F98 1.33, I101 2.16", "I101": "C97 2.16"}, "bader_charges_e": {"C97": 1.85, "I101": 0.13}, "homo_lumo_gap_eV": {"r²SCAN+rVV10": 4.69, "HSE06-D3(BJ)": 5.58}}, {"state": "the adsorbed complex", "is": "a minimum off the path, the lowest that was found with the gas whole, which may lie at another site", "energy_eV": -1.11, "lengths_Å": {"I101–C97": 2.23, "I101–Al87": 2.8, "I101–N94": 2.72}, "bonded_neighbours_Å": {"Al87": "N93 1.78, N81 1.87, N83 1.87, I101 2.80", "N94": "Al88 1.79, Al75 1.86, Al77 1.86", "C97": "F98 1.33, F99 1.34, F100 1.34, I101 2.23", "I101": "C97 2.23, Al87 2.80"}, "bader_charges_e": {"Al87": 2.35, "N94": -2.23, "C97": 1.77, "I101": 0.08, "sum over the atoms from the gas": -0.13}, "gap_eV": {"r²SCAN+rVV10": 3.0, "HSE06-D3(BJ)": 3.77}, "dipole_e_Å": -0.07, "other_bonds_since_the_reactants": "Al87–I101 formed"}, {"state": "the path's start", "is": "a minimum", "energy_eV": -0.85, "lengths_Å": {"I101–C97": 2.22, "Al85–I101": 6.3, "N92–C97": 5.87}, "other_bonds_since_the_reactants": "Al88–I101 formed"}, {"state": "the saddle", "is": "a saddle", "energy_eV": -0.17, "lengths_Å": {"I101–C97": 2.36, "Al85–I101": 2.97, "N92–C97": 3.05}, "bonded_neighbours_Å": {"Al85": "N91 1.78, N79 1.86, N81 1.86, I101 2.97", "N92": "Al86 1.80, Al73 1.83, Al75 1.84", "C97": "F99 1.31, F100 1.32, F98 1.48, I101 2.36", "I101": "C97 2.36, Al85 2.97"}, "bader_charges_e": {"Al85": 2.32, "N92": -2.1, "C97": 1.68, "I101": -0.02, "sum over the atoms from the gas": -0.36}, "moments_muB": {"cell": 0.0, "N92": -0.23, "C97": 0.18}, "gap_eV": {"r²SCAN+rVV10": 1.0, "HSE06-D3(BJ)": 1.58}, "dipole_e_Å": 0.11, "other_bonds_since_the_reactants": "Al86–F98 formed"}, {"state": "the path's end", "is": "a minimum", "energy_eV": -1.22, "lengths_Å": {"I101–C97": 4.33, "Al85–I101": 2.55, "N92–C97": 3.85}, "stiff_vibrations_per_cm": [1325], "bonded_neighbours_Å": {"Al85": "N79 1.86, N91 1.86, N81 1.87, I101 2.55", "N92": "Al75 1.86, Al86 1.86, Al73 1.87", "C97": "F99 1.26, F100 1.52", "I101": "Al85 2.55"}, "bader_charges_e": {"Al85": 2.37, "N92": -1.76, "C97": 1.29, "I101": -0.67, "sum over the atoms from the gas": -1.56}, "moments_muB": {"cell": 0.0, "N91": 0.83, "N92": -0.76}, "gap_eV": {"r²SCAN+rVV10": 0.84, "HSE06-D3(BJ)": 1.86}, "dipole_e_Å": -0.09, "other_bonds_since_the_reactants": "Al86–F98 and Al89–F100 formed, and C97–F98 parted"}]}, "structures": {"about": "Positions in Å of the reacting groups and the atoms that hold them, with the vacuum along +z. The minima and saddles are r²SCAN+rVV10's. The slab is periodic in its plane, so two bonded atoms may be printed a cell apart.", "the path's start": "Al73 -2.33 4.37 14.09; Al75 0.40 5.83 14.08; N79 -3.23 6.05 14.01; N81 -0.49 7.51 14.01; Al85 -2.21 7.44 14.64; Al86 0.14 3.04 14.65; Al88 2.89 4.47 14.70; Al89 -2.61 1.59 14.64; N91 -3.04 8.98 14.85; N92 -0.69 4.59 14.86; C97 3.56 2.96 18.57; F98 3.03 1.81 18.17; F99 4.88 2.91 18.43; F100 3.27 3.14 19.86; I101 2.72 4.64 17.38", "the saddle": "Al73 -2.38 4.37 14.02; Al75 0.42 5.86 14.03; N79 -3.23 6.05 14.00; N81 -0.49 7.51 14.00; Al85 -2.18 7.38 14.77; Al86 0.16 3.01 14.75; Al88 2.88 4.50 14.64; Al89 -2.60 1.58 14.64; N91 -3.02 8.95 14.86; N92 -0.70 4.60 14.74; C97 -0.64 3.61 17.62; F98 0.31 2.97 16.69; F99 0.01 3.61 18.77; F100 -1.64 2.77 17.67; I101 -1.35 5.81 17.15", "the path's end": "Al73 -2.41 4.35 14.02; Al75 0.45 5.88 14.03; N79 -3.22 6.05 13.98; N81 -0.49 7.51 13.99; Al85 -2.13 7.27 14.85; Al86 0.19 2.90 14.87; Al88 2.87 4.49 14.66; Al89 -2.58 1.57 14.80; N91 -3.00 8.91 14.66; N92 -0.67 4.55 14.68; C97 -1.56 2.15 17.55; F98 0.32 2.38 16.50; F99 -1.07 1.41 18.44; F100 -2.10 1.10 16.60; I101 -1.71 6.47 17.23"}, "notes_on_the_results": {"doubts": ["By the path's end, C97–F98 parted too. The search didn't ask for that, and the energies include it.", "The lowest product is bonded to its own periodic image, in a chain along the surface. "]}, "run_times": ["search for the step's paths with the learned potential PET-MAD and D3(BJ) (101 atoms): 990 s on 16 vCPUs (AMD EPYC).", "starts for a second search with the learned potential PET-MAD and D3(BJ) (101 atoms): 399 s on 8 vCPUs (AMD EPYC).", "searches for saddles and their ends with a learned potential, and not DFT (101 atoms): 79 s on one shared H100.", "single points on a second search's paths with the learned potential PET-MAD and D3(BJ) (101 atoms): 85 s on 4 vCPUs (AMD EPYC).", "r²SCAN+rVV10 relaxation in VASP, with the learned potential PET-MAD choosing the steps, 5 runs (96 to 101 atoms): 141 to 363 s each on 32 vCPUs (AMD EPYC, Intel Xeon).", "r²SCAN+rVV10 single point in VASP, after a rough start in RPBE, 11 runs (96 to 101 atoms): 167 to 2,071 s each on 32 vCPUs (AMD EPYC, Intel Xeon).", "r²SCAN+rVV10 relaxation of a molecule in VASP, with the learned potential PET-MAD choosing the steps (5 atoms): 181 s on 8 vCPUs (AMD EPYC).", "r²SCAN+rVV10 single point of a molecule in VASP, after a rough start in RPBE (5 atoms): 87 s on 8 vCPUs (Intel Xeon).", "r²SCAN+rVV10 search for saddles and their ends in VASP, with the learned potential PET-MAD choosing the steps, 2 runs (101 atoms): 16,900 to 29,549 s each on 32 vCPUs (AMD EPYC, Intel Xeon).", "rev-vdW-DF2 single point in VASP, after a rough start in RPBE, 5 runs (96 to 101 atoms): 102 to 627 s each on 16 vCPUs (AMD EPYC).", "RPBE single point in VASP, after a rough start in RPBE, 5 runs (96 to 101 atoms): 91 to 455 s each on 16 vCPUs (AMD EPYC, Intel Xeon).", "HSE06-D3(BJ) single point in VASP, after a rough start in RPBE, 5 runs (96 to 101 atoms): 212 to 2,298 s each on 32 vCPUs (AMD EPYC, Intel Xeon).", "rev-vdW-DF2 single point of a molecule in VASP, after a rough start in RPBE (5 atoms): 42 s on 8 vCPUs (AMD EPYC).", "RPBE single point of a molecule in VASP, after a rough start in RPBE (5 atoms): 22 s on 8 vCPUs (AMD EPYC).", "HSE06-D3(BJ) single point of a molecule in VASP, after a rough start in RPBE (5 atoms): 36 s on 8 vCPUs (AMD EPYC).", "r²SCAN+rVV10 force constants by finite differences in VASP, 4 runs (96 to 101 atoms): 2,224 to 5,924 s each on 32 vCPUs (AMD EPYC, Intel Xeon).", "r²SCAN+rVV10 force constants by finite differences in VASP (5 atoms): 777 s on 8 vCPUs (AMD EPYC)."]}